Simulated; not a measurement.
{"formula": "Ti4Pt5Zn", "space_group": "P4/mmm", "property": "Bader charges", "method": {"name": "r²SCAN, with Bader's analysis of the density", "program": "our DFT code", "known_error": "In our tests on over 100 crystals, our DFT code's and VASP's mean charges of an element differed by 0.01 e in the median, and by about 0.3 e at most, in perchlorates, where our DFT code's match a calculation with all the electrons."}, "notes": ["Sites are numbered by element in the order of the structure's list, and are given only where an element's atoms differ by 0.05 e or more.", "A Bader charge is not an oxidation state: in a salt it's usually smaller, and in an alloy it also counts how the atoms share the space.", "Our own script averages the atoms' charges, and gives any maximum of the density on a bond between two like atoms of a non-metal or metalloid to those atoms.", "Electrons between the atoms, as in an electride, count as an atom's unless the density has a maximum there.", "The values leave out spin–orbit coupling.", "The remaining notes are on the crystal's structure and ground state.", "r²SCAN can give a metal moments that are too large, or that the real one lacks, and can choose the wrong order."], "caution": "The crystal's structure or ground state is in some doubt; see the notes after the results.", "structure": {"cell": {"a": 2.825, "c": 18.946}, "sites": [["Ti", "2g", 0, 0, 0.1022], ["Ti", "2g", 0, 0, 0.3061], ["Pt", "1c", 0.5, 0.5, 0], ["Pt", "2h", 0.5, 0.5, 0.2038], ["Pt", "2h", 0.5, 0.5, 0.4049], ["Zn", "1b", 0, 0, 0.5]], "relaxed_in": "r²SCAN", "starting_structure": "a calculated one from the Alexandria database"}, "values": {"mean_charges_e": {"Ti": 1.43, "Pt": -1.26, "Zn": 0.57}, "charges_of_unlike_sites_e": {"Pt1": -1.4, "Pt2": -1.42, "Pt3": -1.03}, "mean_basin_volumes_Å3": {"Ti": 9.7, "Pt": 20.4, "Zn": 10.6}}, "ground_state": {"method": "r²SCAN", "program": "our DFT code", "energy_above_hull_meV_per_atom": 27, "magnetic_order": "antiferromagnetic", "kind_of_order_is_decided_in_this_method": false}, "notes_on_the_results": {"notes": ["The remaining notes are on the crystal's structure and ground state.", "The magnetic order is undecided, since the lowest states are too close to rank with confidence."]}, "run_times": {"this_property": ["Our DFT code, r²SCAN single point with Bader charges (20 atoms, 338 k-points, spin-polarised): 62 s on 16 vCPUs (AMD EPYC)."]}}